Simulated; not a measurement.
{"series": "The resistivity of foreign atoms on the Al site of Zr3Al", "what_changes": "the foreign element", "about": "These values are gathered from the members' own records, and the series may have further members that aren't given here. A pair of members is compared in the methods that have both. The methods disagree on it if two put it in opposite orders, each by more than any stated margin, and it's otherwise too close to tell if one is within that margin. Signs are counted likewise. A percentage is null where the mean size is within the margin. Agreement between methods doesn't show that they're right.", "quantities": [{"quantity": "the added resistivity in the dilute limit, in µΩ·cm per at.%, as a mean over directions", "methods_and_checks": ["The cold residual resistivity of a lone relaxed defect, by plane-wave PAW DFT, with no spin–orbit coupling. This method passed its lab check on elemental metals. The main method differed from the measured residual resistivities of 67 solutes and vacancies, in 12 elemental metals, by 30% on average, where our limit for passing is 35%. The 6 vacancies were off by a factor of 1.6 on average (5 too high), and the 12 solutes in cobalt by a factor of 1.6 on average (11 too low). The worst was a magnetic solute, too low by a factor of 4.9 in r²SCAN, but within a quarter in three other functionals. The main method differed from 6 less certain values, among them Ru's only two, by a factor of 2.3 on average. We found no measurement for Rh, Ir or a compound."], "members": [{"member": "C beside a vacancy on the Al site", "note": "In r²SCAN it lies 0.8 eV above two separate defects, C between the sites and a vacancy on the Al site, so it's probably only metastable against parting into those.", "r²SCAN": 21.5, "PBEsol": 16.7, "RPBE": 20.0, "LAK": 25.5}, {"member": "N beside a vacancy on the Al site", "note": "In r²SCAN it lies 0.4 eV above two separate defects, N between the sites and a vacancy on the Al site, so it's probably only metastable against parting into those.", "r²SCAN": 19.3, "PBEsol": 15.5, "RPBE": 18.2, "LAK": 22.9}, {"member": "O bound to a vacancy on the Al site", "r²SCAN": 14.4, "PBEsol": 11.8, "RPBE": 13.7, "LAK": 17.1}, {"member": "Cl bound to a vacancy on the Al site", "r²SCAN": 20.2, "PBEsol": 17.1, "RPBE": 18.8, "LAK": 22.8}], "agreement": {"margin": 0.1, "all methods": {"on_each_member's_sign": {"agree": 4, "disagree": 0}, "on_each_pair's_order": {"agree": 4, "disagree": 1, "too_close_to_tell": 1}}, "PBEsol against r²SCAN": {"on_each_member's_sign": {"agree": 4, "disagree": 0}, "on_each_pair's_order": {"agree": 5, "disagree": 1}, "mean_difference": -3.57, "mean_absolute_difference_as_percent_of_the_mean_size": 19.0, "mean_absolute_difference_in_changes_between_members_as_percent_of_their_mean_size": 32.9}, "RPBE against r²SCAN": {"on_each_member's_sign": {"agree": 4, "disagree": 0}, "on_each_pair's_order": {"agree": 6, "disagree": 0}, "mean_difference": -1.18, "mean_absolute_difference_as_percent_of_the_mean_size": 6.2, "mean_absolute_difference_in_changes_between_members_as_percent_of_their_mean_size": 12.2}, "LAK against r²SCAN": {"on_each_member's_sign": {"agree": 4, "disagree": 0}, "on_each_pair's_order": {"agree": 5, "disagree": 0, "too_close_to_tell": 1}, "mean_difference": 3.23, "mean_absolute_difference_as_percent_of_the_mean_size": 17.1, "mean_absolute_difference_in_changes_between_members_as_percent_of_their_mean_size": 23.0}}}]}